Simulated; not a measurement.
{"formula": "C10H14N2O6S2", "space_group": "P2_1/c", "property": "orbital make-up of the electronic states", "method": {"name": "r²SCAN+rVV10, with Löwdin's projections of the states", "program": "our DFT code", "known_error": "In our tests on 61 crystals, our DFT code and VASP agreed within 0.05 eV on a centre and 1 point on a share nine times in ten, but another choice of orbitals often changes a share by 10 to 60% of itself, and typically moves a centre by 0.1 eV, or by 0.3 for an early metal's d and 0.7 for a metal's p."}, "notes": ["Our DFT code projects the states on free atoms' orbitals, made orthogonal by Löwdin's method, and our own script averages over energy, so counts and shares are approximate.", "A shell's centre is the mean energy of the middle 80% of its filled states, over all its element's atoms, and its marks are the means around their 10% and 90% points. Its count includes its share of the bonds, so a formally empty shell has one too.", "Energies are from the valence-band top, and states are counted down to −12 eV. A shell may have gaps between its marks, so its centre is a mean and needn't be a level. Weight in a distant band can pull a mark far out, and the centre too.", "The shares of the highest filled and the lowest empty state are means over any states that are degenerate with them. Those within 0.3 eV can differ, since a flatter band nearby can outweigh that state.", "The rest of the states lies in shells that aren't named, such as most elements' outer s, or in no orbital, as between the atoms.", "The remaining notes are on the crystal's structure and ground state.", "In a crystal of molecules, the gap in r²SCAN+rVV10 was typically 35 to 45% narrower than by G₀W₀ in our tests."], "caution": "Some of these results are doubtful; see the notes after them.", "values": {"filled_shells": {"C 2p": {"electrons_per_atom": 2.9, "centre_eV": -4.72, "lower_mark_eV": -9.7, "upper_mark_eV": -1.0}, "H 1s": {"electrons_per_atom": 0.6, "centre_eV": -6.86, "lower_mark_eV": -9.3, "upper_mark_eV": -3.6}, "O 2p": {"electrons_per_atom": 4.9, "centre_eV": -3.35, "lower_mark_eV": -7.2, "upper_mark_eV": -1.2}, "N 2p": {"electrons_per_atom": 4.2, "centre_eV": -7.58, "lower_mark_eV": -8.3, "upper_mark_eV": -5.2}, "S 3p": {"electrons_per_atom": 1.5, "centre_eV": -6.97, "lower_mark_eV": -10.6, "upper_mark_eV": -4.8}}, "shares_within_0.3_eV_of_the_valence_band_top_percent": {"C 2p": 91, "O 2p": 8, "the rest": 1}, "shares_within_0.3_eV_of_the_conduction_band_bottom_percent": {"C 2p": 91, "O 2p": 3, "S 3p": 1, "the rest": 4}, "shares_of_the_highest_filled_state_percent": {"C 2p": 91, "O 2p": 8, "the rest": 1}, "shares_of_the_lowest_empty_state_percent": {"C 2p": 92, "O 2p": 3, "S 3p": 1, "the rest": 4}}, "structure": {"cell": {"a": 11.277, "b": 7.194, "c": 7.899, "beta": 102.53}, "sites": [["C", "4e", 0.0026, 0.1767, 0.1255], ["C", "4e", 0.0626, 0.0266, 0.5257], ["C", "4e", 0.0919, 0.2033, 0.6017], ["C", "4e", 0.1205, 0.7275, 0.4218], ["C", "4e", 0.1522, 0.6016, 0.9956], ["H", "4e", 0.0267, 0.0412, 0.1817], ["H", "4e", 0.1859, 0.2431, 0.6449], ["H", "4e", 0.19, 0.6342, 0.3962], ["H", "4e", 0.3755, 0.0871, 0.2397], ["H", "4e", 0.3827, 0.1705, 0.0426], ["H", "4e", 0.3875, 0.563, 0.5796], ["H", "4e", 0.5055, 0.0684, 0.173], ["O", "4e", 0.3149, 0.1213, 0.4261], ["O", "4e", 0.3417, 0.0154, 0.7238], ["O", "4e", 0.3759, 0.6981, -0.0017], ["N", "4e", 0.4122, 0.0665, 0.1317], ["S", "4e", 0.3083, 0.5382, 0.041]], "relaxed_in": "r²SCAN+rVV10", "starting_structure": "a measured one from the Crystallography Open Database"}, "ground_state": {"method": "r²SCAN+rVV10", "program": "our DFT code", "energy_above_hull_meV_per_atom": 137, "magnetic_order": "none"}, "notes_on_the_results": {"notes": ["What a shell has below the lowest energy that is counted, as in the 2s bands of N, O and F, is left out, so its count can be short. That limit may run through a band here, so the marks and centres of S 3p may depend on it."]}, "run_times": {"this_property": ["Our DFT code, r²SCAN+rVV10 single point with density of states (68 atoms, 48 k-points, 320-point k-mesh for the density of states): 92 s on 16 vCPUs (AMD EPYC)."]}}